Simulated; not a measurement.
{"formula": "AcMoO4", "space_group": "I4_1/a", "property": "refractive index and optical absorption", "method": {"name": "r²SCAN+U by independent particles, moved to HSE06's gap, without excitons, local fields, phonons or spin–orbit coupling", "program": "dft", "known_error": "We have no test on magnets, and in our tests on 54 other crystals with direct gaps over 1.2 eV, it missed the refractive index measured below the gap by 3% on average."}, "notes": ["In a magnet one shift for all transitions is crude, and those within an ion's own shell, which colour many such crystals, are missing.", "Spin–orbit coupling, which is left out, may change the gap and this spectrum.", "The onsets share the error of HSE06's gap. In our one test on a magnet of a 4d or 5d metal HSE06's gap was about 2 eV wider than the measured one, and in 44 magnetic insulators of 3d metals it missed by 0.7 eV on average.", "The remaining notes are on the crystal's structure and ground state.", "The gap in r²SCAN+U may be too narrow, but a U on Mo or W can also open a gap in a crystal that is really a metal.", "r²SCAN+U can choose the wrong magnetic order, or give one to a crystal that really has none.", "A U can give moments to a compound with one d electron that really has none, as it does the metal SrVO₃, and VO₂, whose ions really pair."], "caution": "Some of these results are doubtful; see the notes after them.", "structure": {"origin_choice": 2, "cell": {"a": 5.531, "c": 12.051}, "sites": [["Ac", "4a", 0, 0.25, 0.125], ["Mo", "4b", 0, 0.25, 0.625], ["O", "16f", 0.1435, 0.002, 0.2994]], "relaxed_in": "r²SCAN+U (U = 2.7 eV on Mo)", "starting_structure": "a calculated one from the Alexandria database"}, "values": {"refractive_index_at_long_wavelengths": 2.11, "electronic_permittivity": 4.47, "refractive_index_at_589_nm": 2.19, "refractive_index_at_589_nm_by_polarisation": {"across c": 2.24, "along c": 2.09}, "birefringence_at_long_wavelengths": 0.058, "birefringence_at_589_nm": 0.187, "abbe_number": null, "onset_of_direct_absorption_at_1_per_μm_eV": 1.99, "onset_above_band_gap_eV": 0.13, "onset_of_direct_absorption_at_10_per_μm_eV": 4.73, "direct_absorption_at_589_nm_per_μm": 1.8, "efficiency_of_an_ideal_solar_cell_0.5_μm_thick_by_direct_absorption_percent": 14.4}, "ground_state": {"method": "r²SCAN+U", "program": "dft", "energy_above_hull_meV_per_atom": 15, "magnetic_order": "antiferromagnetic", "kind_of_order_is_decided_in_this_method": false}, "notes_on_the_results": {"notes": ["Every transition is moved up by 0.50 eV, which makes the least direct gap 1.99 eV, as in HSE06. The band gap in HSE06 is 1.86 eV, and without phonons nothing is absorbed between the two.", "The transition across r²SCAN+U's least direct gap is weak: its Kane energy 2|p|²/m is 0.07 eV, as a mean over polarisations (0.01 across c and 0.20 along c). The first transition at that point whose mean Kane energy is 1 eV or more lies 2.84 eV higher.", "Some polarisation reaches 1 per μm at 1.99 eV, and each has done so by 2.69 eV. But they don't all reach it at once until 3.26 eV. By axis, it is first reached at 2.11 eV across c and 1.99 eV along c.", "Up to 9 eV, the mean ε₂, smoothed by 0.1 eV, has peaks of 0.38 at 2.1 eV, 0.72 at 3.5 eV and 5.9 at 8.0 eV.", "Light of 589 nm lies above the direct gap, so the index there is the real part of a complex one, which we haven't tested and which can change fast with the wavelength. The mean index rises by 0.0015 from 656 to 486 nm, for an Abbe number of 787.3, which doesn't count, since the crystal absorbs at or near those wavelengths.", "Sunlight (AM1.5G) offers 18.1 mA/cm² above the band gap of 1.86 eV, of which a film 500 nm thick on a mirror, with no reflection at its front, absorbs 10.1 by direct transitions. With only the radiative loss of a perfect absorber with that gap, a film's efficiency would be 14.4%.", "The order of its spins splits polarisations that the given structure makes alike, so the spread of the onsets is unsure, and the birefringence may owe something to that order.", "HSE06 can hold up moments and open a false gap in a compound of a 4d or 5d metal that is really a metal, as many ruthenates and molybdates are.", "The remaining notes are on the crystal's structure and ground state.", "The magnetic order is undecided, since the lowest states are too close to rank with confidence.", "The gap depends on the order: in r²SCAN+U and on the same k-points, another state, with a net moment of 1.0 μB per formula unit, has a gap that is 0.12 eV narrower."]}, "run_times": {"this_property": ["HSE06 single point with band energies, 2 runs (24 atoms, 12 k-points, bands at 6 k-points, spin-polarised): 58 to 77 s each on 32 vCPUs (Intel Xeon).", "PBEsol+U single point, 2 runs (24 atoms, 8 k-points, spin-polarised): 33 to 38 s each on 4 vCPUs (Intel Xeon).", "PBEsol+U search for the lowest filling of the orbitals (24 atoms, 8 k-points, spin-polarised, light settings): 2.9 min on 4 vCPUs (Intel Xeon).", "r²SCAN+U single point with independent-particle optics, 2 runs (24 atoms, 128 k-points, spin-polarised): 3.8 min (1 k-point for the optics, 100 empty bands) and 84 min (145 empty bands, k·p interpolation between the k-points) on 16 vCPUs (Intel Xeon).", "Together these used 25 vCPU-hours."]}}